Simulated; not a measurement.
{"formula": "Ti2NbSi6", "space_group": "C222", "property": "electric field gradients and quadrupole couplings", "method": {"name": "r²SCAN", "program": "dft", "known_error": "In our tests on 74 crystals, 83 quadrupole couplings of various elements lay typically 10% from the measured ones, and within 25% four times in five, though small ones can be far off."}, "notes": ["The gradients are for atoms at rest. Vzz is the tensor's principal value of largest size. A coupling is the size of eQVzz/h, for the isotope's tabulated quadrupole moment Q (Stone, IAEA, INDC(NDS)-0833, 2021). A site's number counts its element's sites in the structure's order."], "caution": "Some of these results are doubtful; see the notes after them.", "structure": {"cell": {"a": 4.745, "b": 8.186, "c": 6.571}, "sites": [["Ti", "4k", 0.25, 0.25, 0.6672], ["Nb", "2a", 0, 0, 0], ["Si", "4g", 0, 0.3365, 0], ["Si", "8l", 0.237, 0.4193, 0.3358]], "relaxed_in": "r²SCAN", "starting_structure": "a calculated one, made by putting other elements into a structure from the Materials Project or the Crystallography Open Database and relaxing it with the learned potential PET-OMat"}, "values": {"sites": {"Ti": {"Vzz_1e21_V_per_m2": 1.34, "asymmetry": 0.72, "isotope": "49Ti", "quadrupole_coupling_size_MHz": 7.99, "highest_NQR_line_MHz": 1.62}, "Nb": {"Vzz_1e21_V_per_m2": -1.21, "asymmetry": 0.69, "Vzz_axis": "along a", "isotope": "93Nb", "quadrupole_coupling_size_MHz": 9.35, "highest_NQR_line_MHz": 1.5}, "Si1": {"Vzz_1e21_V_per_m2": -2.19, "asymmetry": 0.66}, "Si2": {"Vzz_1e21_V_per_m2": -2.45, "asymmetry": 0.33}}}, "ground_state": {"method": "r²SCAN", "program": "dft", "energy_above_hull_meV_per_atom": 14, "magnetic_order": "none"}, "notes_on_the_results": {"notes": ["By Löwdin's projections, Nb's d orbitals hold 4.65 electrons, and dxy + dx²−y² − (dxz + dyz)/2 − dz² is −0.03, with z along the axis of Vzz. These counts move charge from anions to cations, so they compare only between sites with like neighbours, and to about 0.03 electron. A positive imbalance makes Vzz more positive, but uneven p orbitals, which aren't counted, often outweigh it.", "At Ti, Si1 and Si2, a coarser mesh of k-points may change the gradient by up to a quarter, or by 0.04 × 10²¹ V/m² where it is small."]}, "run_times": {"this_property": ["r²SCAN single point with electric field gradients, 2 runs (9 atoms): 12 s (1,568 k-points) and 19 s (3,200 k-points) on 16 vCPUs (AMD EPYC).", "r²SCAN single point (9 atoms, 756 k-points): 23 s on 4 vCPUs (AMD EPYC).", "Together these used 9.8 vCPU-minutes."]}}